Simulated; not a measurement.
{"formula": "TiPdP", "space_group": "Pnma", "property": "magnetocrystalline anisotropy and orbital moments", "method": {"name": "r²SCAN with spin–orbit coupling, in the projected form, by second variation, summed by tetrahedra, without the spins' canting", "program": "dft", "known_error": "On 20 ferromagnetic metals in our tests, given their measured structures and orders, it had the measured easy direction for 16 and the anisotropy constant within a factor of two for 10, but another order can reverse its sign. r²SCAN has no unique form for spins that can tilt. On 60 random magnets with small cells, in the DFT code but with smearing, older PAW data and coarser k-meshes, the spin–orbit part in its multicollinear form, which we trust less, differed from the projected form's by a median of 21%, and had the other sign for 6."}, "notes": ["The anisotropy field is 2K/M, the magnetic hardness is √(K/μ₀M²), and the bound on the energy product is for a coercivity as large as that field.", "The anisotropy is for 0 K, and includes the dipolar energy. We haven't tested the orbital moments against measurements.", "The remaining notes are on the crystal's structure and ground state.", "r²SCAN can give a metal moments that are too large, or that the real one lacks, and can choose the wrong order."], "caution": "The crystal's structure or ground state is in some doubt; see the notes after the results.", "structure": {"cell": {"a": 6.268, "b": 3.743, "c": 7.351}, "sites": [["Ti", "4c", 0.0333, 0.25, 0.1701], ["Pd", "4c", 0.1445, 0.25, 0.5647], ["P", "4c", 0.2452, 0.25, 0.8747]], "relaxed_in": "r²SCAN", "starting_structure": "a calculated one from the Alexandria database"}, "values": {"anisotropy_constant_MJ_per_m3": 0.14, "anisotropy_energy_meV_per_magnetic_atom": 0.037, "easy_axis": "a", "hard_axis": "b", "direction_is_clear_of_the_k_point_error": true, "anisotropy_field_T": 1.6, "magnetic_hardness_parameter": 1.89, "bound_on_the_energy_product_kJ_per_m3": 10, "spin_magnetisation_T": 0.22, "orbital_moments_μB": {"spins along a": {"Ti": 0.005, "Pd": 0.004}, "spins along c": {"Ti": 0.001, "Pd": 0.004}}}, "ground_state": {"method": "r²SCAN", "program": "dft", "energy_above_hull_meV_per_atom": 12, "magnetic_order": "ferromagnetic", "kind_of_order_is_decided_in_this_method": false}, "notes_on_the_results": {"notes": ["Spin–orbit coupling is added to the collinear state by second variation. In r²SCAN the spin moments within atomic spheres are Ti 0.58, Pd 0.08 μB.", "The easiest direction is a. Spins along c cost 0.0374 meV per magnetic atom more, and along b, the hardest, 0.0515. The barrier between the first two is K = 0.139 MJ/m³, to within about 0.010 from the k-points and how they are summed.", "In meV per magnetic atom, the energy along c less that along a is made of +0.0326 from spin–orbit coupling in second variation with smearing, +0.0046 from removing the smearing and +0.0001 from the dipolar fields between the atoms (without a sample's shape). Half the change in each element's spin–orbit energy is Ti −0.0017, Pd +0.0343, P −0.0006. That splits what two elements cause together equally between them, and would add up to the first part if second order were exact.", "Orbital moments are means over a site's atoms, projected on orthogonalised (Löwdin) atomic orbitals, in second variation, and positive where parallel to the atom's spin.", "The dipolar part is summed over the spin density of the run without spin–orbit coupling. It leaves out each atom's field on itself, taking an atom to be all the points that lie nearest to it. With touching spheres as the atoms, it would be +0.0004 meV per magnetic atom, in place of +0.0001.", "In its projected form, r²SCAN sees the spin density only along the direction that is being tested, so a tilt of the spins away from that direction has no exchange field. Symmetry lets the spins cant when they lie along some of these directions. The projected form leaves out the energy of that canting, which can exceed the whole anisotropy, and reverse its sign.", "The finest k-mesh has 2,000 points. The directions' energies are summed on it by tetrahedra, which have no smearing but converge more slowly with the k-mesh. The density, the spin and orbital moments and the elements' shares have a Gaussian smearing of 0.1 eV. The PAW data and the cutoff, of 429 eV, are the defaults of the DFT code.", "The remaining notes are on the crystal's structure and ground state.", "The magnetic order is undecided, since the lowest states are too close to rank with confidence."]}, "run_times": {"this_property": ["r²SCAN single point (12 atoms, 250 k-points, spin-polarised): 41 s on 4 vCPUs (Intel Xeon).", "NumPy and SciPy, dipolar sum over the spin density: 8 s on 4 vCPUs (Intel Xeon).", "r²SCAN single point with force-theorem magnetic anisotropy, continued from the converged state (12 atoms, 250 k-points, 2,000-point k-mesh for the non-self-consistent bands, spin-polarised): 8.3 min on 4 vCPUs (Intel Xeon).", "Together these used 36 vCPU-minutes."]}}